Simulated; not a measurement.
{"material": "Ti on ZnTe(001)", "family": "semiconductors under one contact", "design": {"semiconductor": "ZnTe", "face": "(001)", "contact": "Ti"}, "name": "Ti on ZnTe(001)", "semiconductor": "ZnTe", "semiconductor_face": "(001)", "contact": "Ti", "contact_structure": "hcp", "contact_space_group": "P6_3/mmc", "spin": "none, so any magnetic order is left out", "terminating_element": null, "segregated_element": null, "method": "Periodic cells of alternating semiconductor and contact, each with two interfaces and its own orientation of the contact, which takes the strain. The learned potential PET-MAD chose each cell's endings and arrangement. Our DFT code then relaxed all but the semiconductor's middle in r²SCAN (PAW, 480 eV). A barrier joins r²SCAN's Fermi level to the bulk's HSE06 band edges through the electrostatic potential in that middle, with spin–orbit coupling in the valence edge. It and the interface energy are means of the cell's two interfaces. The interface energy is against the bulk semiconductor and the strained contact, whose strain energy is the learned potential's, at the chemical potentials given, which are in the middle of any range that is left free, and against the pure element for any added atoms. That with no reservoir has each cell at the potentials that favour it least, of those that the two crystals allow. A relaxation has settled once its forces are under 0.12 eV/Å and the next step promises under 0.03 eV, or once they are under 0.35 eV/Å and two steps have gained under 0.03 eV.", "check_against_measurements": {"summary": "The calculated electron barriers were compared with 84 published values, for cleanly laid metals and a few silicides on 16 semiconductors, and their difference between two semiconductors under one contact was 0.42 eV off (root mean square), or 0.38 eV without two partly finished cases. Diamond, SiC, GaN and ZnO were then set aside, as their barriers had been 0.6 to 1.2 eV off in separate checks of changing the contact, and on the other eleven it was 0.30 eV off, against 0.58 eV for predicting none, with barriers that were 0.16 eV too low on average, and nearly 0.4 eV on ZnS, ZnTe and CdTe. The difference between two contacts on one III–V crystal was worse than predicting none, and so was that between two nitrides or other such compounds on Si or Ge. On Ge, counting a later comparison, six of the seven contacts that were calculated under 0.35 eV measure 0.49 to 0.60. The ordered alloys, InAs, GaSb, AlSb, AlP, BP, BAs, BeTe, CdSe, the polar faces of CdS, compound contacts on any of these but Si and Ge, hole barriers, interface energies and the effect of changing the face are unchecked.", "properties": {"electron barrier": {"bar": "missed, with an error in a change of 0.42 eV, against a bar of 0.40 and 1.50 for predicting no change, once two partly finished cases are counted", "least_change_taken_as_resolved": "0.45 eV"}}, "failed": {"a barrier's change between two contacts on one III–V crystal": "an error in a change of 0.22 eV, against a bar of 0.40 and 0.17 for predicting no change", "a barrier's change between two nitrides or other such compounds on Si or Ge": "an error in a change of 0.36 eV, against a bar of 0.40 and 0.26 for predicting no change"}}, "notes": ["every interface is clean and at 0 K; the search lets the outer 3 to 4 Å of each crystal mix, which for a reactive metal can take up most or all of the contact, as that may be only 11 Å thick", "the search is short and can miss the lowest arrangement, and the barriers have no image lowering or band bending", "the k-mesh is shifted to leave out the zone's centre, so states at a band's very edge aren't sampled; a negative barrier means that the Fermi level lies in the band, and its size is rough", "VASP supplied the band edges' small steps from the k-mesh to the true extrema, and the spin–orbit shift"], "caution": "Some of these results are doubtful; see the notes after them.", "electron_barrier_eV": 1.13, "hole_barrier_eV": 0.83, "hse06_band_gap_eV": 1.96, "interface_energy_J_per_m2": 0.16, "interface_energy_with_no_reservoir_J_per_m2": 0.46, "values_are": "means over the cells", "cells_without_a_result": 0, "barrier_standard_error_eV": 0.2, "barrier_standard_error_is": "from the difference between a cell's two interfaces", "chemical_potentials_against_the_elements_eV": {"Zn": -0.57, "Te": -0.57, "Ti": 0.0}, "cells": [{"contact_face": "(0001)", "contact_strains_percent": [4.2, 0.2], "area_angstrom2": 93.5, "formula": "Te46Ti73Zn40", "electron_barrier_eV": 1.14, "hole_barrier_eV": 0.82, "interface_energy_J_per_m2": 0.09, "rough_electron_barriers_at_the_semiconductors_upper_and_lower_faces_from_the_field_in_its_middle_eV": [1.27, 1.0], "k_mesh": [4, 2, 1], "largest_force_eV_per_angstrom": 0.04, "relaxation_settled": true, "thickest_mixed_layer_angstrom": 0.4, "contact_atoms": 73, "contact_atoms_over_3.6_angstrom_from_the_semiconductors": 45, "structure_from_the_learned_potential": {"lattice_angstrom": [[4.324, 4.324, 0.0], [-12.971, 8.647, 0.0], [-0.555, 3.438, 39.888]], "species": ["Ti", "Ti", "Ti", "Ti", "Ti", "Ti", "Ti", "Ti", "Ti", "Ti", "Ti", "Ti", "Ti", "Ti", "Ti", "Ti", "Ti", "Ti", "Ti", "Ti", "Ti", "Ti", "Ti", "Ti", "Te", "Zn", "Te", "Te", "Zn", "Te", "Ti", "Te", "Zn", "Ti", "Zn", "Zn", "Te", "Te", "Te", "Te", "Te", "Zn", "Zn", "Zn", "Zn", "Zn", "Te", "Te", "Te", "Te", "Te", "Zn", "Zn", "Zn", "Zn", "Zn", "Te", "Te", "Te", "Te", "Te", "Zn", "Zn", "Zn", "Zn", "Zn", "Te", "Te", "Te", "Te", "Te", "Zn", "Zn", "Zn", "Zn", "Zn", "Te", "Te", "Te", "Te", "Te", "Zn", "Zn", "Zn", "Zn", "Zn", "Te", "Te", "Te", "Te", "Te", "Zn", "Zn", "Zn", "Zn", "Zn", "Te", "Te", "Te", "Te", "Te", "Zn", "Zn", "Zn", "Zn", "Te", "Te", "Te", "Zn", "Te", "Te", "Ti", "Ti", "Ti", "Ti", "Ti", "Ti", "Ti", "Te", "Ti", "Ti", "Ti", "Ti", "Ti", "Ti", "Ti", "Ti", "Ti", "Ti", "Ti", "Ti", "Ti", "Ti", "Ti", "Ti", "Ti", "Ti", "Ti", "Ti", "Ti", "Ti", "Ti", "Ti", "Ti", "Ti", "Ti", "Ti", "Ti", "Ti", "Ti", "Ti", "Ti", "Ti", "Ti", "Ti", "Ti", "Ti", "Ti", "Ti"], "cartesian_positions_angstrom": [[-6.682, 7.329, -17.418], [-3.12, 3.718, -17.261], [-4.528, 9.494, -17.322], [1.844, 5.14, -17.254], [-12.561, 8.61, -17.28], [-10.477, 10.795, -17.271], [-9.733, 7.936, -17.291], [-7.578, 10.127, -17.264], [-6.017, 4.498, -17.238], [-0.902, 5.89, -17.192], [-3.797, 6.686, -17.202], [-0.333, 2.936, -17.146], [-6.155, 8.914, -15.226], [3.037, 3.819, -15.151], [-2.587, 5.291, -15.075], [-8.169, 6.922, -15.185], [-9.176, 9.568, -15.047], [0.856, 1.517, -15.02], [-4.818, 3.335, -15.013], [-5.489, 6.127, -14.977], [-6.885, 11.735, -14.955], [-3.316, 8.372, -14.88], [0.192, 4.479, -14.832], [-2.04, 2.36, -14.797], [-5.103, 10.232, -13.042], [-6.771, 7.597, -12.891], [-3.718, 6.518, -12.794], [-8.758, 11.245, -12.821], [-10.674, 9.081, -12.769], [0.176, 6.365, -12.685], [2.419, 4.739, -12.654], [-0.024, 2.571, -12.636], [-6.104, 4.724, -12.664], [-2.25, 4.181, -12.567], [-6.739, 10.744, -10.899], [-2.162, 2.226, -10.546], [-6.612, 8.33, -10.1], [-2.124, 8.6, -10.039], [-10.791, 8.793, -9.99], [2.193, 4.123, -9.824], [-2.166, 4.626, -9.771], [-4.317, 8.615, -8.608], [-4.465, 4.434, -8.396], [-8.64, 8.553, -8.416], [-12.91, 8.638, -8.353], [0.019, 4.373, -8.292], [0.004, 2.159, -6.863], [-8.679, 6.405, -6.928], [-8.624, 10.757, -6.908], [0.012, 6.563, -6.861], [-4.337, 6.566, -6.883], [-6.486, 10.809, -5.35], [-2.162, 6.486, -5.35], [-6.486, 6.486, -5.35], [2.162, 2.162, -5.35], [-2.162, 2.162, -5.35], [-10.809, 8.647, -3.822], [-2.162, 8.647, -3.822], [-6.486, 8.647, -3.822], [2.162, 4.324, -3.822], [-2.162, 4.324, -3.822], [-4.324, 8.647, -2.293], [0.0, 4.324, -2.293], [-4.324, 4.324, -2.293], [-8.647, 8.647, -2.293], [4.324, 4.324, -2.293], [-8.647, 6.486, -0.764], [0.0, 6.486, -0.764], [-4.324, 6.486, -0.764], [-8.647, 10.809, -0.764], [0.0, 2.162, -0.764], [-2.162, 6.486, 0.764], [2.162, 2.162, 0.764], [-2.162, 2.162, 0.764], [-6.486, 6.486, 0.764], [-6.486, 10.809, 0.764], [-2.162, 8.647, 2.293], [2.162, 4.324, 2.293], [-2.162, 4.324, 2.293], [-6.486, 8.647, 2.293], [-10.809, 8.647, 2.293], [0.0, 4.324, 3.822], [-8.647, 8.647, 3.822], [4.324, 4.324, 3.822], [-4.324, 4.324, 3.822], [-4.324, 8.647, 3.822], [0.0, 6.486, 5.35], [-8.647, 10.809, 5.35], [0.0, 2.162, 5.35], [-4.324, 6.486, 5.35], [-8.647, 6.486, 5.35], [2.168, 2.293, 6.811], [-6.517, 6.546, 6.93], [-6.49, 10.645, 6.869], [-2.131, 2.064, 6.873], [-2.174, 6.51, 6.899], [-10.815, 8.669, 8.164], [1.975, 4.318, 8.441], [-1.863, 4.308, 8.384], [-6.357, 8.607, 8.545], [-2.339, 8.646, 8.546], [-4.236, 4.163, 9.271], [-0.038, 0.041, 9.486], [-8.674, 8.703, 9.637], [-1.436, 4.433, 11.143], [-8.819, 10.923, 11.301], [-9.497, 6.711, 11.253], [0.543, 6.52, 11.167], [-3.101, 8.786, 11.28], [-4.083, 5.948, 11.379], [0.252, 2.027, 11.343], [-9.34, 8.665, 13.327], [2.46, 2.606, 13.383], [-3.124, 4.11, 13.364], [-2.222, 1.32, 13.307], [-1.053, 6.272, 13.356], [-7.08, 10.661, 13.416], [-0.282, 3.53, 13.535], [-6.436, 7.912, 13.466], [-5.842, 5.036, 13.497], [-8.45, 5.754, 13.565], [-3.59, 7.367, 13.663], [-12.432, 8.952, 13.442], [-8.903, 10.364, 15.594], [0.4, 5.18, 15.609], [-1.871, 2.909, 15.661], [-4.761, 3.601, 15.632], [-2.536, 5.717, 15.671], [3.151, 4.355, 15.593], [1.018, 2.155, 15.653], [-8.139, 7.508, 15.722], [-5.356, 6.56, 15.782], [-10.944, 8.067, 15.593], [-5.875, 9.519, 15.763], [-3.066, 8.844, 15.873], [-3.68, 7.154, 18.044], [-0.857, 6.381, 18.026], [-5.76, 5.002, 18.106], [-3.04, 4.185, 18.025], [-0.179, 3.497, 17.966], [2.706, 2.76, 17.978], [-7.287, 10.734, 17.969], [-2.316, 1.299, 17.996], [0.528, 0.55, 17.948], [-9.472, 8.621, 17.974], [-6.502, 7.903, 18.025], [-8.663, 5.811, 18.058], [-2.508, 5.833, 20.321], [0.349, 5.095, 20.288], [-4.66, 3.639, 20.366], [-1.79, 2.941, 20.282], [1.109, 2.252, 20.242], [-8.903, 10.263, 20.226], [-5.97, 9.54, 20.301], [3.286, 4.424, 20.264], [-11.064, 8.126, 20.217], [-8.176, 7.395, 20.318], [-5.332, 6.599, 20.347], [-3.164, 8.778, 20.341]]}, "structure_relaxed_in_r2scan": {"lattice_angstrom": [[4.324, 4.324, 0.0], [-12.971, 8.647, 0.0], [-0.679, 3.443, 39.832]], "species": ["Ti", "Ti", "Ti", "Ti", "Ti", "Ti", "Ti", "Ti", "Ti", "Ti", "Ti", "Ti", "Ti", "Ti", "Ti", "Ti", "Ti", "Ti", "Ti", "Ti", "Ti", "Ti", "Ti", "Ti", "Te", "Zn", "Te", "Te", "Zn", "Te", "Ti", "Te", "Zn", "Ti", "Zn", "Zn", "Te", "Te", "Te", "Te", "Te", "Zn", "Zn", "Zn", "Zn", "Zn", "Te", "Te", "Te", "Te", "Te", "Zn", "Zn", "Zn", "Zn", "Zn", "Te", "Te", "Te", "Te", "Te", "Zn", "Zn", "Zn", "Zn", "Zn", "Te", "Te", "Te", "Te", "Te", "Zn", "Zn", "Zn", "Zn", "Zn", "Te", "Te", "Te", "Te", "Te", "Zn", "Zn", "Zn", "Zn", "Zn", "Te", "Te", "Te", "Te", "Te", "Zn", "Zn", "Zn", "Zn", "Zn", "Te", "Te", "Te", "Te", "Te", "Zn", "Zn", "Zn", "Zn", "Te", "Te", "Te", "Zn", "Te", "Te", "Ti", "Ti", "Ti", "Ti", "Ti", "Ti", "Ti", "Te", "Ti", "Ti", "Ti", "Ti", "Ti", "Ti", "Ti", "Ti", "Ti", "Ti", "Ti", "Ti", "Ti", "Ti", "Ti", "Ti", "Ti", "Ti", "Ti", "Ti", "Ti", "Ti", "Ti", "Ti", "Ti", "Ti", "Ti", "Ti", "Ti", "Ti", "Ti", "Ti", "Ti", "Ti", "Ti", "Ti", "Ti", "Ti", "Ti", "Ti"], "cartesian_positions_angstrom": [[-6.697, 7.315, -17.382], [-2.959, 3.802, -17.215], [-4.438, 9.468, -17.254], [1.997, 5.227, -17.257], [-12.396, 8.637, -17.302], [-10.414, 10.837, -17.208], [-9.69, 7.877, -17.246], [-7.532, 10.158, -17.251], [-5.991, 4.454, -17.227], [-0.772, 5.995, -17.163], [-3.792, 6.63, -17.155], [-0.226, 2.916, -17.186], [-6.15, 8.916, -15.197], [3.161, 3.887, -15.184], [-2.34, 5.407, -15.017], [-8.16, 6.893, -15.12], [-9.106, 9.54, -15.029], [0.902, 1.474, -15.041], [-4.629, 3.514, -15.012], [-5.514, 6.146, -15.035], [-6.849, 11.708, -14.947], [-3.258, 8.291, -14.892], [0.364, 4.472, -14.948], [-1.939, 2.396, -14.833], [-5.043, 10.124, -12.98], [-6.955, 7.794, -12.889], [-3.769, 6.323, -12.803], [-8.76, 11.333, -12.822], [-10.622, 9.087, -12.76], [0.062, 6.278, -12.787], [2.498, 4.984, -12.637], [0.18, 2.645, -12.675], [-6.13, 4.676, -12.7], [-2.178, 3.945, -12.539], [-6.716, 10.731, -10.88], [-2.171, 2.235, -10.486], [-6.657, 8.303, -10.101], [-2.152, 8.59, -10.084], [-10.796, 8.787, -9.992], [2.188, 4.122, -9.811], [-2.169, 4.66, -9.758], [-4.335, 8.606, -8.634], [-4.488, 4.421, -8.423], [-8.664, 8.552, -8.4], [-12.922, 8.638, -8.355], [0.008, 4.37, -8.286], [0.007, 2.157, -6.851], [-8.684, 6.392, -6.923], [-8.626, 10.759, -6.894], [0.003, 6.566, -6.856], [-4.348, 6.555, -6.889], [-6.486, 10.809, -5.35], [-2.162, 6.486, -5.35], [-6.486, 6.486, -5.35], [2.162, 2.162, -5.35], [-2.162, 2.162, -5.35], [-10.809, 8.647, -3.822], [-2.162, 8.647, -3.822], [-6.486, 8.647, -3.822], [2.162, 4.324, -3.822], [-2.162, 4.324, -3.822], [-4.324, 8.647, -2.293], [0.0, 4.324, -2.293], [-4.324, 4.324, -2.293], [-8.647, 8.647, -2.293], [4.324, 4.324, -2.293], [-8.647, 6.486, -0.764], [0.0, 6.486, -0.764], [-4.324, 6.486, -0.764], [-8.647, 10.809, -0.764], [0.0, 2.162, -0.764], [-2.162, 6.486, 0.764], [2.162, 2.162, 0.764], [-2.162, 2.162, 0.764], [-6.486, 6.486, 0.764], [-6.486, 10.809, 0.764], [-2.162, 8.647, 2.293], [2.162, 4.324, 2.293], [-2.162, 4.324, 2.293], [-6.486, 8.647, 2.293], [-10.809, 8.647, 2.293], [0.0, 4.324, 3.822], [-8.647, 8.647, 3.822], [4.324, 4.324, 3.822], [-4.324, 4.324, 3.822], [-4.324, 8.647, 3.822], [0.0, 6.486, 5.35], [-8.647, 10.809, 5.35], [0.0, 2.162, 5.35], [-4.324, 6.486, 5.35], [-8.647, 6.486, 5.35], [2.17, 2.288, 6.816], [-6.521, 6.553, 6.944], [-6.492, 10.642, 6.887], [-2.134, 2.065, 6.876], [-2.168, 6.522, 6.919], [-10.793, 8.668, 8.18], [1.981, 4.313, 8.428], [-1.862, 4.305, 8.381], [-6.364, 8.61, 8.552], [-2.346, 8.661, 8.575], [-4.238, 4.199, 9.283], [-0.03, 0.027, 9.487], [-8.669, 8.706, 9.701], [-1.46, 4.36, 11.129], [-8.837, 10.963, 11.35], [-9.491, 6.681, 11.256], [0.573, 6.504, 11.137], [-3.01, 8.82, 11.322], [-3.971, 5.962, 11.41], [0.313, 1.997, 11.354], [-9.296, 8.666, 13.318], [2.443, 2.544, 13.456], [-3.114, 4.089, 13.394], [-2.3, 1.313, 13.311], [-1.088, 6.232, 13.289], [-7.091, 10.671, 13.466], [-0.264, 3.53, 13.523], [-6.386, 7.944, 13.347], [-5.79, 5.068, 13.534], [-8.406, 5.822, 13.6], [-3.543, 7.434, 13.688], [-12.517, 8.977, 13.507], [-8.938, 10.349, 15.598], [0.35, 5.185, 15.595], [-1.889, 2.884, 15.633], [-4.809, 3.537, 15.584], [-2.531, 5.698, 15.627], [3.052, 4.335, 15.588], [0.936, 2.138, 15.671], [-8.091, 7.63, 15.688], [-5.365, 6.607, 15.764], [-10.896, 8.149, 15.56], [-5.809, 9.509, 15.7], [-3.037, 8.939, 15.858], [-3.678, 7.21, 17.983], [-0.879, 6.447, 17.984], [-5.748, 5.05, 18.123], [-3.054, 4.192, 18.004], [-0.236, 3.517, 17.949], [2.659, 2.768, 17.972], [-7.299, 10.738, 17.901], [-2.327, 1.329, 17.99], [0.453, 0.488, 17.942], [-9.559, 8.604, 17.991], [-6.526, 7.934, 17.985], [-8.673, 5.826, 18.023], [-2.508, 5.892, 20.241], [0.327, 5.127, 20.212], [-4.666, 3.687, 20.319], [-1.817, 2.953, 20.273], [1.049, 2.209, 20.164], [-8.946, 10.264, 20.181], [-6.02, 9.562, 20.246], [3.188, 4.396, 20.264], [-11.148, 8.086, 20.21], [-8.189, 7.4, 20.262], [-5.29, 6.7, 20.296], [-3.156, 8.848, 20.282]]}}, {"contact_face": "(10-10)", "contact_strains_percent": [-1.8, -6.8], "area_angstrom2": 74.8, "formula": "Te33Ti63Zn28", "electron_barrier_eV": 1.26, "hole_barrier_eV": 0.7, "interface_energy_J_per_m2": -0.08, "rough_electron_barriers_at_the_semiconductors_upper_and_lower_faces_from_the_field_in_its_middle_eV": [1.7, 0.81], "k_mesh": [4, 4, 1], "largest_force_eV_per_angstrom": 0.114, "relaxation_settled": true, "thickest_mixed_layer_angstrom": 0.5, "contact_atoms": 63, "contact_atoms_over_3.6_angstrom_from_the_semiconductors": 39, "structure_from_the_learned_potential": {"lattice_angstrom": [[8.647, 0.0, 0.0], [0.0, 8.647, 0.0], [1.502, -4.107, 37.588]], "species": ["Ti", "Ti", "Ti", "Ti", "Ti", "Ti", "Ti", "Ti", "Ti", "Ti", "Ti", "Ti", "Ti", "Ti", "Ti", "Ti", "Ti", "Ti", "Te", "Te", "Te", "Te", "Ti", "Ti", "Zn", "Zn", "Zn", "Zn", "Te", "Te", "Te", "Te", "Zn", "Zn", "Zn", "Zn", "Te", "Te", "Te", "Te", "Zn", "Zn", "Zn", "Zn", "Te", "Te", "Te", "Te", "Zn", "Zn", "Zn", "Zn", "Te", "Te", "Te", "Te", "Zn", "Zn", "Zn", "Zn", "Te", "Te", "Te", "Te", "Zn", "Zn", "Zn", "Zn", "Te", "Te", "Te", "Te", "Zn", "Zn", "Zn", "Te", "Te", "Ti", "Te", "Te", "Zn", "Te", "Ti", "Ti", "Ti", "Ti", "Ti", "Ti", "Ti", "Ti", "Ti", "Ti", "Ti", "Ti", "Ti", "Ti", "Ti", "Ti", "Ti", "Ti", "Ti", "Ti", "Ti", "Ti", "Ti", "Ti", "Ti", "Ti", "Ti", "Ti", "Ti", "Ti", "Ti", "Ti", "Ti", "Ti", "Ti", "Ti", "Ti", "Ti", "Ti", "Ti", "Ti", "Ti"], "cartesian_positions_angstrom": [[5.785, 8.654, -14.273], [5.782, 4.334, -14.274], [2.861, 4.329, -14.281], [2.869, 8.655, -14.281], [8.647, 8.657, -13.988], [8.65, 4.332, -13.986], [1.475, 6.494, -12.963], [1.475, 2.169, -12.962], [7.176, 6.496, -12.958], [7.175, 2.172, -12.958], [4.326, 2.168, -13.022], [4.326, 6.491, -13.022], [5.668, 4.334, -11.553], [5.668, 8.657, -11.552], [2.969, 4.334, -11.557], [2.97, 8.658, -11.557], [8.642, 4.337, -11.166], [8.641, 8.661, -11.167], [1.64, 6.499, -10.164], [1.64, 2.174, -10.163], [6.998, 6.498, -10.161], [6.998, 2.174, -10.161], [4.318, 2.174, -10.204], [4.318, 6.498, -10.203], [4.328, 0.01, -8.696], [4.328, 4.333, -8.696], [8.644, 4.315, -8.442], [8.644, -0.008, -8.442], [4.323, 6.492, -7.049], [4.323, 2.169, -7.049], [0.001, 6.478, -6.78], [0.001, 2.154, -6.78], [6.486, 2.162, -5.35], [6.486, 6.486, -5.35], [2.162, 2.162, -5.35], [2.162, 6.486, -5.35], [6.486, 4.324, -3.822], [6.486, 8.647, -3.822], [2.162, 4.324, -3.822], [2.162, 8.647, -3.822], [0.0, 0.0, -2.293], [0.0, 4.324, -2.293], [4.324, 0.0, -2.293], [4.324, 4.324, -2.293], [0.0, 2.162, -0.764], [0.0, 6.486, -0.764], [4.324, 2.162, -0.764], [4.324, 6.486, -0.764], [2.162, 6.486, 0.764], [2.162, 2.162, 0.764], [6.486, 6.486, 0.764], [6.486, 2.162, 0.764], [2.162, 8.647, 2.293], [2.162, 4.324, 2.293], [6.486, 8.647, 2.293], [6.486, 4.324, 2.293], [4.324, 4.324, 3.822], [4.324, 0.0, 3.822], [8.647, 4.324, 3.822], [8.647, 0.0, 3.822], [4.324, 6.486, 5.35], [4.324, 2.162, 5.35], [8.647, 6.486, 5.35], [8.647, 2.162, 5.35], [6.477, 2.205, 6.889], [6.488, 6.502, 6.901], [2.19, 2.292, 6.903], [2.16, 6.38, 6.877], [6.143, 0.043, 8.352], [6.289, 4.345, 8.417], [2.372, 4.35, 8.56], [2.288, 8.574, 8.449], [8.494, 0.137, 9.186], [8.62, 4.28, 9.405], [2.511, 7.366, 10.914], [8.38, 6.876, 11.18], [8.631, 1.975, 11.274], [8.268, 4.443, 12.297], [5.613, 4.531, 12.371], [5.477, 0.241, 12.544], [2.786, 0.382, 12.67], [2.259, 4.508, 12.857], [1.252, 7.0, 13.597], [4.077, 6.598, 13.655], [7.095, 6.764, 13.701], [7.105, 2.279, 13.677], [4.143, 2.55, 13.793], [1.205, 2.149, 13.81], [0.086, 4.594, 15.051], [5.832, 4.551, 15.223], [2.878, 0.253, 15.286], [5.79, 0.222, 15.354], [8.634, 0.194, 15.374], [2.972, 4.552, 15.52], [4.424, 6.719, 16.411], [7.308, 2.418, 16.416], [1.524, 6.741, 16.448], [7.287, 6.677, 16.504], [4.429, 2.391, 16.511], [1.488, 2.378, 16.542], [7.272, 0.254, 18.005], [7.293, 4.52, 17.989], [4.361, 0.206, 18.016], [4.441, 4.575, 18.032], [1.516, 0.212, 18.063], [1.466, 4.57, 18.014], [5.831, 2.38, 19.176], [5.858, 6.718, 19.168], [2.941, 2.413, 19.189], [2.936, 6.688, 19.199], [0.089, 2.386, 19.212], [0.065, 6.714, 19.199], [5.839, 0.22, 20.684], [5.843, 4.547, 20.667], [2.946, 0.226, 20.681], [2.942, 4.543, 20.726], [0.07, 0.219, 20.717], [0.08, 4.55, 20.688], [4.402, 2.383, 21.837], [4.398, 6.709, 21.832], [1.514, 2.384, 21.97], [1.517, 6.711, 21.968], [7.274, 2.389, 21.844], [7.274, 6.703, 21.85]]}, "structure_relaxed_in_r2scan": {"lattice_angstrom": [[8.647, 0.0, 0.0], [0.0, 8.647, 0.0], [1.526, -4.103, 37.59]], "species": ["Ti", "Ti", "Ti", "Ti", "Ti", "Ti", "Ti", "Ti", "Ti", "Ti", "Ti", "Ti", "Ti", "Ti", "Ti", "Ti", "Ti", "Ti", "Te", "Te", "Te", "Te", "Ti", "Ti", "Zn", "Zn", "Zn", "Zn", "Te", "Te", "Te", "Te", "Zn", "Zn", "Zn", "Zn", "Te", "Te", "Te", "Te", "Zn", "Zn", "Zn", "Zn", "Te", "Te", "Te", "Te", "Zn", "Zn", "Zn", "Zn", "Te", "Te", "Te", "Te", "Zn", "Zn", "Zn", "Zn", "Te", "Te", "Te", "Te", "Zn", "Zn", "Zn", "Zn", "Te", "Te", "Te", "Te", "Zn", "Zn", "Zn", "Te", "Te", "Ti", "Te", "Te", "Zn", "Te", "Ti", "Ti", "Ti", "Ti", "Ti", "Ti", "Ti", "Ti", "Ti", "Ti", "Ti", "Ti", "Ti", "Ti", "Ti", "Ti", "Ti", "Ti", "Ti", "Ti", "Ti", "Ti", "Ti", "Ti", "Ti", "Ti", "Ti", "Ti", "Ti", "Ti", "Ti", "Ti", "Ti", "Ti", "Ti", "Ti", "Ti", "Ti", "Ti", "Ti", "Ti", "Ti"], "cartesian_positions_angstrom": [[5.801, 8.638, -14.244], [5.76, 4.346, -14.275], [2.833, 4.32, -14.249], [2.895, 8.664, -14.272], [8.617, 8.653, -13.857], [8.66, 4.328, -13.857], [1.51, 6.514, -13.004], [1.506, 2.146, -12.992], [7.135, 6.476, -12.981], [7.126, 2.185, -12.989], [4.326, 2.174, -13.083], [4.317, 6.483, -13.081], [5.687, 4.331, -11.556], [5.702, 8.651, -11.561], [2.938, 4.326, -11.564], [2.957, 8.656, -11.563], [8.651, 4.328, -11.124], [8.639, 8.654, -11.126], [1.66, 6.492, -10.148], [1.661, 2.167, -10.139], [6.983, 6.491, -10.132], [6.984, 2.167, -10.137], [4.323, 2.167, -10.268], [4.322, 6.491, -10.267], [4.322, 0.005, -8.762], [4.327, 4.328, -8.763], [8.649, 4.323, -8.404], [8.646, -0.001, -8.406], [4.323, 6.489, -7.058], [4.323, 2.166, -7.058], [0.001, 6.485, -6.771], [0.0, 2.16, -6.77], [6.486, 2.162, -5.35], [6.486, 6.486, -5.35], [2.162, 2.162, -5.35], [2.162, 6.486, -5.35], [6.486, 4.324, -3.822], [6.486, 8.647, -3.822], [2.162, 4.324, -3.822], [2.162, 8.647, -3.822], [0.0, 0.0, -2.293], [0.0, 4.324, -2.293], [4.324, 0.0, -2.293], [4.324, 4.324, -2.293], [0.0, 2.162, -0.764], [0.0, 6.486, -0.764], [4.324, 2.162, -0.764], [4.324, 6.486, -0.764], [2.162, 6.486, 0.764], [2.162, 2.162, 0.764], [6.486, 6.486, 0.764], [6.486, 2.162, 0.764], [2.162, 8.647, 2.293], [2.162, 4.324, 2.293], [6.486, 8.647, 2.293], [6.486, 4.324, 2.293], [4.324, 4.324, 3.822], [4.324, 0.0, 3.822], [8.647, 4.324, 3.822], [8.647, 0.0, 3.822], [4.324, 6.486, 5.35], [4.324, 2.162, 5.35], [8.647, 6.486, 5.35], [8.647, 2.162, 5.35], [6.48, 2.206, 6.893], [6.493, 6.499, 6.905], [2.183, 2.307, 6.896], [2.155, 6.391, 6.888], [6.15, 0.041, 8.354], [6.28, 4.342, 8.417], [2.386, 4.349, 8.556], [2.3, 8.573, 8.474], [8.502, 0.138, 9.193], [8.625, 4.259, 9.363], [2.476, 7.357, 10.936], [8.378, 6.837, 11.184], [8.627, 2.002, 11.301], [8.2, 4.446, 12.364], [5.559, 4.528, 12.349], [5.464, 0.245, 12.498], [2.726, 0.396, 12.699], [2.232, 4.506, 12.874], [1.212, 6.977, 13.667], [4.005, 6.662, 13.659], [7.05, 6.774, 13.688], [7.059, 2.265, 13.677], [4.114, 2.51, 13.765], [1.169, 2.172, 13.861], [0.109, 4.578, 15.079], [5.864, 4.56, 15.235], [2.896, 0.236, 15.326], [5.857, 0.215, 15.352], [8.708, 0.2, 15.469], [3.016, 4.56, 15.547], [4.5, 6.748, 16.367], [7.363, 2.432, 16.367], [1.602, 6.725, 16.443], [7.356, 6.659, 16.426], [4.485, 2.355, 16.424], [1.546, 2.387, 16.52], [7.277, 0.257, 18.04], [7.329, 4.52, 18.088], [4.354, 0.202, 18.12], [4.468, 4.589, 18.032], [1.584, 0.222, 18.141], [1.445, 4.583, 18.077], [5.838, 2.382, 19.059], [5.894, 6.731, 19.066], [2.974, 2.483, 19.119], [2.95, 6.64, 19.19], [0.137, 2.346, 19.168], [0.093, 6.773, 19.111], [5.89, 0.23, 20.729], [5.789, 4.556, 20.69], [2.91, 0.255, 20.722], [2.928, 4.526, 20.882], [0.086, 0.207, 20.857], [0.145, 4.578, 20.714], [4.424, 2.365, 21.752], [4.403, 6.741, 21.719], [1.497, 2.378, 21.982], [1.535, 6.714, 21.978], [7.283, 2.434, 21.71], [7.267, 6.674, 21.758]]}}, {"contact_face": "(10-10)", "contact_strains_percent": [4.2, -1.2], "area_angstrom2": 56.1, "formula": "Te27Ti44Zn23", "electron_barrier_eV": 0.93, "hole_barrier_eV": 1.03, "interface_energy_J_per_m2": 0.3, "rough_electron_barriers_at_the_semiconductors_upper_and_lower_faces_from_the_field_in_its_middle_eV": [0.31, 1.55], "k_mesh": [6, 4, 1], "largest_force_eV_per_angstrom": 0.055, "relaxation_settled": true, "thickest_mixed_layer_angstrom": 2.4, "contact_atoms": 44, "contact_atoms_over_3.6_angstrom_from_the_semiconductors": 22, "structure_from_the_learned_potential": {"lattice_angstrom": [[4.324, 4.324, 0.0], [-8.647, 4.324, 0.0], [0.14, -2.053, 38.855]], "species": ["Ti", "Ti", "Ti", "Ti", "Ti", "Ti", "Ti", "Ti", "Ti", "Ti", "Te", "Ti", "Te", "Te", "Ti", "Zn", "Zn", "Te", "Te", "Te", "Zn", "Zn", "Zn", "Te", "Te", "Te", "Zn", "Zn", "Zn", "Te", "Te", "Te", "Zn", "Zn", "Zn", "Te", "Te", "Te", "Zn", "Zn", "Zn", "Te", "Te", "Te", "Zn", "Zn", "Zn", "Te", "Te", "Te", "Zn", "Zn", "Zn", "Te", "Te", "Te", "Zn", "Ti", "Ti", "Zn", "Zn", "Te", "Te", "Ti", "Te", "Ti", "Ti", "Ti", "Ti", "Ti", "Ti", "Ti", "Ti", "Ti", "Ti", "Ti", "Ti", "Ti", "Ti", "Ti", "Ti", "Ti", "Ti", "Ti", "Ti", "Ti", "Ti", "Ti", "Ti", "Ti", "Ti", "Ti", "Ti", "Ti"], "cartesian_positions_angstrom": [[-4.618, 3.534, -16.515], [-2.539, 5.634, -16.473], [0.772, 2.523, -16.26], [2.862, 4.566, -16.246], [0.17, 5.265, -15.616], [-5.126, 6.22, -15.536], [-7.136, 4.086, -15.498], [-1.941, 3.203, -15.234], [-4.411, 3.887, -13.987], [-2.128, 6.094, -13.967], [-0.322, 1.335, -13.88], [1.827, 3.498, -13.755], [0.362, 5.738, -12.858], [-4.542, 6.437, -12.766], [-6.732, 4.619, -12.664], [-2.131, 3.767, -12.393], [1.867, 2.379, -10.962], [-6.542, 4.277, -9.931], [2.198, 4.64, -9.899], [-2.121, 4.548, -9.933], [0.019, 4.331, -8.43], [-4.258, 4.272, -8.474], [4.258, 4.282, -8.336], [-4.328, 6.427, -6.877], [0.009, 2.173, -6.875], [-0.004, 6.493, -6.869], [-2.162, 2.162, -5.35], [-2.162, 6.486, -5.35], [2.162, 2.162, -5.35], [-2.162, 4.324, -3.822], [-6.486, 4.324, -3.822], [2.162, 4.324, -3.822], [0.0, 0.0, -2.293], [0.0, 4.324, -2.293], [-4.324, 4.324, -2.293], [0.0, 2.162, -0.764], [0.0, 6.486, -0.764], [-4.324, 6.486, -0.764], [-2.162, 6.486, 0.764], [2.162, 2.162, 0.764], [-2.162, 2.162, 0.764], [-6.486, 4.324, 2.293], [2.162, 4.324, 2.293], [-2.162, 4.324, 2.293], [0.0, 4.324, 3.822], [-4.324, 4.324, 3.822], [0.0, 0.0, 3.822], [0.0, 6.486, 5.35], [-4.324, 6.486, 5.35], [0.0, 2.162, 5.35], [2.16, 2.191, 6.845], [-2.154, 2.291, 6.872], [-2.155, 6.364, 6.797], [-6.606, 4.256, 8.327], [-2.32, 4.394, 8.488], [2.268, 4.307, 8.479], [-0.036, 4.743, 9.696], [-6.363, 6.3, 10.262], [-4.235, 8.332, 10.302], [-3.711, 5.632, 10.757], [-5.906, 3.723, 10.945], [-0.382, 2.288, 10.983], [0.146, 6.081, 12.201], [-2.129, 3.966, 12.502], [-5.348, 7.27, 12.613], [-7.443, 5.018, 12.738], [-2.54, 6.684, 13.168], [-4.679, 4.559, 13.214], [-1.555, 1.298, 13.325], [0.688, 3.51, 13.357], [-3.337, 2.714, 14.979], [-1.139, 4.924, 14.948], [-6.493, 6.023, 15.116], [-4.402, 8.121, 15.109], [-0.506, 2.277, 15.69], [-5.984, 3.405, 15.708], [-3.704, 5.458, 15.794], [1.604, 4.438, 15.88], [-2.241, 3.749, 17.474], [-5.489, 7.001, 17.568], [-0.145, 5.949, 17.475], [-7.681, 4.868, 17.547], [0.506, 3.287, 18.301], [-2.755, 6.529, 18.286], [-1.674, 1.104, 18.304], [-4.914, 4.388, 18.25], [-1.212, 4.773, 19.996], [-4.459, 8.036, 20.076], [-3.421, 2.663, 19.92], [-6.647, 5.896, 20.086], [1.603, 4.351, 20.846], [-6.056, 3.243, 20.811], [-0.68, 2.092, 20.828], [-3.879, 5.418, 20.813]]}, "structure_relaxed_in_r2scan": {"lattice_angstrom": [[4.324, 4.324, 0.0], [-8.647, 4.324, 0.0], [0.257, -1.941, 38.839]], "species": ["Ti", "Ti", "Ti", "Ti", "Ti", "Ti", "Ti", "Ti", "Ti", "Ti", "Te", "Ti", "Te", "Te", "Ti", "Zn", "Zn", "Te", "Te", "Te", "Zn", "Zn", "Zn", "Te", "Te", "Te", "Zn", "Zn", "Zn", "Te", "Te", "Te", "Zn", "Zn", "Zn", "Te", "Te", "Te", "Zn", "Zn", "Zn", "Te", "Te", "Te", "Zn", "Zn", "Zn", "Te", "Te", "Te", "Zn", "Zn", "Zn", "Te", "Te", "Te", "Zn", "Ti", "Ti", "Zn", "Zn", "Te", "Te", "Ti", "Te", "Ti", "Ti", "Ti", "Ti", "Ti", "Ti", "Ti", "Ti", "Ti", "Ti", "Ti", "Ti", "Ti", "Ti", "Ti", "Ti", "Ti", "Ti", "Ti", "Ti", "Ti", "Ti", "Ti", "Ti", "Ti", "Ti", "Ti", "Ti", "Ti"], "cartesian_positions_angstrom": [[-4.631, 3.54, -16.426], [-2.588, 5.661, -16.416], [0.747, 2.525, -16.227], [2.838, 4.559, -16.228], [0.107, 5.245, -15.559], [-5.198, 6.179, -15.506], [-7.225, 4.062, -15.457], [-1.969, 3.188, -15.22], [-4.35, 3.933, -13.883], [-2.101, 6.225, -13.912], [-0.354, 1.35, -13.807], [1.882, 3.568, -13.76], [0.372, 5.742, -12.79], [-4.547, 6.483, -12.751], [-6.718, 4.63, -12.676], [-1.999, 3.795, -12.45], [1.81, 2.416, -10.978], [-6.554, 4.281, -9.949], [2.198, 4.639, -9.842], [-2.106, 4.534, -9.959], [0.016, 4.32, -8.418], [-4.258, 4.271, -8.507], [4.262, 4.256, -8.32], [-4.321, 6.407, -6.865], [0.011, 2.158, -6.858], [-0.01, 6.494, -6.867], [-2.162, 2.162, -5.35], [-2.162, 6.486, -5.35], [2.162, 2.162, -5.35], [-2.162, 4.324, -3.822], [-6.486, 4.324, -3.822], [2.162, 4.324, -3.822], [0.0, 0.0, -2.293], [0.0, 4.324, -2.293], [-4.324, 4.324, -2.293], [0.0, 2.162, -0.764], [0.0, 6.486, -0.764], [-4.324, 6.486, -0.764], [-2.162, 6.486, 0.764], [2.162, 2.162, 0.764], [-2.162, 2.162, 0.764], [-6.486, 4.324, 2.293], [2.162, 4.324, 2.293], [-2.162, 4.324, 2.293], [0.0, 4.324, 3.822], [-4.324, 4.324, 3.822], [0.0, 0.0, 3.822], [0.0, 6.486, 5.35], [-4.324, 6.486, 5.35], [0.0, 2.162, 5.35], [2.16, 2.166, 6.878], [-2.143, 2.298, 6.872], [-2.159, 6.347, 6.8], [-6.584, 4.235, 8.354], [-2.338, 4.391, 8.483], [2.26, 4.32, 8.474], [-0.05, 4.802, 9.669], [-6.319, 6.3, 10.254], [-4.246, 8.352, 10.33], [-3.651, 5.625, 10.798], [-5.947, 3.746, 10.983], [-0.341, 2.35, 11.017], [0.172, 6.122, 12.1], [-2.097, 3.934, 12.66], [-5.319, 7.245, 12.633], [-7.471, 4.997, 12.757], [-2.466, 6.661, 13.195], [-4.684, 4.562, 13.22], [-1.529, 1.294, 13.334], [0.745, 3.609, 13.435], [-3.423, 2.605, 14.928], [-1.192, 4.908, 15.052], [-6.585, 5.953, 15.112], [-4.478, 8.09, 15.125], [-0.61, 2.259, 15.725], [-6.052, 3.328, 15.761], [-3.811, 5.326, 15.843], [1.534, 4.344, 15.945], [-2.264, 3.712, 17.555], [-5.488, 6.986, 17.608], [-0.13, 5.982, 17.517], [-7.699, 4.896, 17.578], [0.458, 3.285, 18.342], [-2.782, 6.468, 18.291], [-1.71, 1.048, 18.347], [-4.984, 4.338, 18.319], [-1.171, 4.832, 20.055], [-4.405, 8.096, 20.095], [-3.391, 2.691, 19.977], [-6.626, 5.958, 20.09], [1.596, 4.342, 20.888], [-6.057, 3.253, 20.833], [-0.671, 2.131, 20.853], [-3.903, 5.412, 20.809]]}}, {"contact_face": "(0001)", "contact_strains_percent": [2.1, -1.8], "area_angstrom2": 112.2, "formula": "Te55Ti89Zn48", "electron_barrier_eV": 1.2, "hole_barrier_eV": 0.76, "interface_energy_J_per_m2": 0.34, "rough_electron_barriers_at_the_semiconductors_upper_and_lower_faces_from_the_field_in_its_middle_eV": [1.27, 1.13], "k_mesh": [4, 2, 1], "largest_force_eV_per_angstrom": 0.071, "relaxation_settled": true, "thickest_mixed_layer_angstrom": 3.1, "contact_atoms": 89, "contact_atoms_over_3.6_angstrom_from_the_semiconductors": 52, "structure_from_the_learned_potential": {"lattice_angstrom": [[-8.647, 0.0, 0.0], [-4.324, -12.971, 0.0], [-2.07, -0.209, 39.869]], "species": ["Ti", "Ti", "Ti", "Ti", "Ti", "Ti", "Ti", "Ti", "Ti", "Ti", "Ti", "Ti", "Ti", "Ti", "Ti", "Ti", "Ti", "Ti", "Ti", "Ti", "Ti", "Ti", "Ti", "Ti", "Ti", "Ti", "Ti", "Ti", "Ti", "Ti", "Te", "Zn", "Te", "Te", "Ti", "Zn", "Te", "Zn", "Te", "Te", "Zn", "Zn", "Zn", "Te", "Te", "Te", "Te", "Te", "Te", "Zn", "Zn", "Zn", "Zn", "Zn", "Zn", "Te", "Te", "Te", "Te", "Te", "Te", "Zn", "Zn", "Zn", "Zn", "Zn", "Zn", "Te", "Te", "Te", "Te", "Te", "Te", "Zn", "Zn", "Zn", "Zn", "Zn", "Zn", "Te", "Te", "Te", "Te", "Te", "Te", "Zn", "Zn", "Zn", "Zn", "Zn", "Zn", "Te", "Te", "Te", "Te", "Te", "Te", "Zn", "Zn", "Zn", "Zn", "Zn", "Zn", "Te", "Te", "Te", "Te", "Te", "Te", "Zn", "Zn", "Zn", "Zn", "Zn", "Zn", "Te", "Te", "Te", "Te", "Te", "Te", "Zn", "Zn", "Ti", "Te", "Zn", "Zn", "Te", "Te", "Zn", "Te", "Te", "Te", "Ti", "Ti", "Ti", "Ti", "Ti", "Ti", "Zn", "Ti", "Ti", "Ti", "Ti", "Te", "Ti", "Ti", "Ti", "Ti", "Ti", "Ti", "Ti", "Ti", "Ti", "Ti", "Ti", "Ti", "Ti", "Ti", "Ti", "Ti", "Ti", "Ti", "Ti", "Ti", "Ti", "Ti", "Ti", "Ti", "Ti", "Ti", "Ti", "Ti", "Ti", "Ti", "Ti", "Ti", "Ti", "Ti", "Ti", "Ti", "Ti", "Ti", "Ti", "Ti", "Ti", "Ti", "Ti", "Ti", "Ti", "Ti", "Ti"], "cartesian_positions_angstrom": [[-5.7, -3.119, -17.381], [-7.142, -0.65, -17.364], [-8.336, -8.418, -17.345], [-4.048, -0.728, -17.254], [-8.567, -3.198, -17.254], [-11.395, -8.575, -17.264], [-9.847, -10.874, -17.261], [-7.204, -5.831, -17.225], [-5.641, -8.287, -17.236], [-4.047, -5.969, -17.196], [-7.076, -11.12, -17.207], [-9.981, -5.744, -17.118], [-2.895, -3.404, -17.116], [-4.014, -11.076, -17.136], [-1.32, -0.545, -17.08], [-9.986, -12.7, -15.27], [-5.58, -4.874, -15.27], [-9.874, -7.576, -15.13], [-5.542, -10.041, -15.117], [-4.418, -2.359, -15.052], [-8.306, -9.841, -15.065], [-7.06, -2.271, -15.071], [-3.983, -7.692, -15.016], [-1.48, -2.304, -14.959], [-8.495, -4.698, -14.916], [-12.736, -12.814, -14.826], [-6.964, -7.348, -14.829], [-7.198, -12.651, -14.743], [-2.776, -4.976, -14.689], [-11.256, -10.192, -14.714], [-9.104, -11.243, -12.911], [-6.174, -3.646, -12.948], [-4.807, -6.211, -12.888], [-8.86, -6.337, -12.787], [-5.947, -0.74, -12.772], [-6.684, -9.255, -12.778], [-3.331, -1.771, -12.722], [-11.05, -8.118, -12.752], [-4.586, -11.097, -12.716], [-8.493, -1.902, -12.718], [-11.16, -10.924, -10.973], [-6.784, -6.445, -10.942], [-1.829, -2.117, -10.536], [-6.464, -4.09, -10.037], [-6.64, -8.823, -10.038], [-10.957, -8.551, -10.035], [-2.113, -4.543, -9.959], [-6.396, -0.232, -9.899], [-6.376, -12.697, -9.79], [-4.27, -4.306, -8.466], [-8.653, -4.305, -8.425], [-4.449, -8.641, -8.442], [-8.767, -8.655, -8.44], [-4.215, -0.006, -8.347], [-8.592, -0.021, -8.313], [-8.636, -6.497, -6.916], [-8.637, -2.19, -6.844], [-4.355, -6.48, -6.926], [-4.318, -2.186, -6.871], [-8.672, -10.784, -6.882], [-4.302, -10.773, -6.876], [-6.486, -10.809, -5.35], [-6.486, -6.486, -5.35], [-10.809, -10.809, -5.35], [-2.162, -6.486, -5.35], [-2.162, -2.162, -5.35], [-6.486, -2.162, -5.35], [-6.486, -8.647, -3.822], [-6.486, -4.324, -3.822], [-10.809, -8.647, -3.822], [-2.162, -4.324, -3.822], [-2.162, 0.0, -3.822], [-6.486, 0.0, -3.822], [-4.324, -12.971, -2.293], [-4.324, -8.647, -2.293], [-8.647, -12.971, -2.293], [-8.647, -8.647, -2.293], [-8.647, -4.324, -2.293], [-4.324, -4.324, -2.293], [-4.324, -10.809, -0.764], [-4.324, -6.486, -0.764], [-8.647, -10.809, -0.764], [-8.647, -6.486, -0.764], [-8.647, -2.162, -0.764], [-4.324, -2.162, -0.764], [-6.486, -2.162, 0.764], [-10.809, -10.809, 0.764], [-2.162, -2.162, 0.764], [-6.486, -10.809, 0.764], [-6.486, -6.486, 0.764], [-2.162, -6.486, 0.764], [-6.486, 0.0, 2.293], [-10.809, -8.647, 2.293], [-2.162, 0.0, 2.293], [-6.486, -8.647, 2.293], [-6.486, -4.324, 2.293], [-2.162, -4.324, 2.293], [-4.324, -4.324, 3.822], [-8.647, -12.971, 3.822], [-8.647, -4.324, 3.822], [-4.324, -12.971, 3.822], [-4.324, -8.647, 3.822], [-8.647, -8.647, 3.822], [-4.324, -2.162, 5.35], [-8.647, -10.809, 5.35], [-8.647, -2.162, 5.35], [-4.324, -10.809, 5.35], [-4.324, -6.486, 5.35], [-8.647, -6.486, 5.35], [-10.804, -6.601, 6.824], [-2.193, -2.115, 6.943], [-6.491, -6.502, 6.852], [-6.472, -2.176, 6.916], [-10.817, -10.744, 6.886], [-6.474, -10.734, 6.848], [-6.755, -8.649, 8.337], [-10.603, -8.648, 8.418], [-6.133, -4.344, 8.371], [-2.267, -4.444, 8.427], [-6.683, -12.872, 8.504], [-10.758, -12.908, 8.551], [-4.374, -8.505, 9.117], [-8.498, -4.211, 9.074], [-8.735, -12.626, 10.455], [-4.096, -2.152, 10.976], [-11.734, -12.951, 11.082], [-5.822, -13.017, 11.027], [-4.706, -6.648, 11.106], [-4.226, -10.325, 11.187], [-2.476, -5.11, 11.166], [-8.526, -7.374, 11.363], [-8.717, -3.024, 11.501], [-9.065, -11.161, 12.941], [-5.81, -0.989, 13.097], [-6.542, -6.143, 13.137], [-10.617, -8.533, 13.072], [-6.101, -11.254, 13.166], [-2.221, -3.32, 13.285], [-4.939, -8.569, 13.194], [-2.965, -0.751, 13.253], [-0.199, -0.835, 13.3], [-9.398, -5.732, 13.324], [-11.859, -11.336, 13.515], [-7.696, -8.639, 13.697], [-5.056, -3.784, 13.53], [-3.467, -6.107, 13.611], [-7.741, -3.501, 13.962], [-7.671, -12.09, 15.448], [-9.413, -9.749, 15.482], [-3.41, -9.32, 15.436], [-7.829, -6.662, 15.587], [-4.781, -1.908, 15.563], [-1.739, -1.828, 15.544], [-5.176, -7.175, 15.583], [-10.35, -12.358, 15.524], [-10.442, -7.168, 15.546], [-4.905, -12.23, 15.594], [-6.076, -9.775, 15.581], [-7.588, -1.499, 15.64], [-9.474, -4.458, 15.712], [-3.364, -4.236, 15.761], [-6.101, -4.627, 15.893], [-0.44, -0.833, 18.03], [-3.337, -0.858, 17.794], [-2.018, -3.415, 18.07], [-6.198, -0.812, 17.99], [-4.847, -3.444, 18.071], [-3.434, -6.116, 17.776], [-7.765, -3.437, 17.758], [-6.279, -6.094, 18.141], [-4.783, -8.719, 17.994], [-9.167, -5.971, 18.048], [-7.716, -8.672, 17.649], [-6.223, -11.269, 18.012], [-10.539, -8.645, 17.94], [-9.052, -11.221, 17.91], [-11.925, -11.23, 17.677], [-9.156, -2.55, 20.223], [-3.459, -2.426, 20.386], [-1.988, -5.136, 20.311], [-6.304, -2.504, 20.244], [-4.756, -5.106, 20.347], [-3.352, -7.657, 20.302], [-7.68, -5.102, 20.369], [-6.229, -7.781, 20.26], [-4.735, -10.38, 20.263], [-9.04, -7.684, 20.21], [-7.654, -10.234, 20.29], [-6.323, -12.905, 20.299], [-10.549, -10.304, 20.2], [-9.081, -12.865, 20.27], [-11.966, -12.842, 20.306]]}, "structure_relaxed_in_r2scan": {"lattice_angstrom": [[-8.647, 0.0, 0.0], [-4.324, -12.971, 0.0], [-2.041, -0.284, 39.857]], "species": ["Ti", "Ti", "Ti", "Ti", "Ti", "Ti", "Ti", "Ti", "Ti", "Ti", "Ti", "Ti", "Ti", "Ti", "Ti", "Ti", "Ti", "Ti", "Ti", "Ti", "Ti", "Ti", "Ti", "Ti", "Ti", "Ti", "Ti", "Ti", "Ti", "Ti", "Te", "Zn", "Te", "Te", "Ti", "Zn", "Te", "Zn", "Te", "Te", "Zn", "Zn", "Zn", "Te", "Te", "Te", "Te", "Te", "Te", "Zn", "Zn", "Zn", "Zn", "Zn", "Zn", "Te", "Te", "Te", "Te", "Te", "Te", "Zn", "Zn", "Zn", "Zn", "Zn", "Zn", "Te", "Te", "Te", "Te", "Te", "Te", "Zn", "Zn", "Zn", "Zn", "Zn", "Zn", "Te", "Te", "Te", "Te", "Te", "Te", "Zn", "Zn", "Zn", "Zn", "Zn", "Zn", "Te", "Te", "Te", "Te", "Te", "Te", "Zn", "Zn", "Zn", "Zn", "Zn", "Zn", "Te", "Te", "Te", "Te", "Te", "Te", "Zn", "Zn", "Zn", "Zn", "Zn", "Zn", "Te", "Te", "Te", "Te", "Te", "Te", "Zn", "Zn", "Ti", "Te", "Zn", "Zn", "Te", "Te", "Zn", "Te", "Te", "Te", "Ti", "Ti", "Ti", "Ti", "Ti", "Ti", "Zn", "Ti", "Ti", "Ti", "Ti", "Te", "Ti", "Ti", "Ti", "Ti", "Ti", "Ti", "Ti", "Ti", "Ti", "Ti", "Ti", "Ti", "Ti", "Ti", "Ti", "Ti", "Ti", "Ti", "Ti", "Ti", "Ti", "Ti", "Ti", "Ti", "Ti", "Ti", "Ti", "Ti", "Ti", "Ti", "Ti", "Ti", "Ti", "Ti", "Ti", "Ti", "Ti", "Ti", "Ti", "Ti", "Ti", "Ti", "Ti", "Ti", "Ti", "Ti", "Ti"], "cartesian_positions_angstrom": [[-5.728, -3.082, -17.402], [-7.163, -0.669, -17.349], [-8.348, -8.416, -17.43], [-4.036, -0.649, -17.352], [-8.557, -3.246, -17.342], [-11.432, -8.554, -17.226], [-9.849, -10.828, -17.24], [-7.311, -5.841, -17.207], [-5.661, -8.228, -17.216], [-4.094, -5.95, -17.334], [-7.075, -11.114, -17.123], [-10.07, -5.679, -17.039], [-2.928, -3.362, -17.139], [-4.001, -11.046, -17.185], [-1.319, -0.501, -17.098], [-9.977, -12.666, -15.318], [-5.615, -4.862, -15.356], [-9.856, -7.632, -15.171], [-5.513, -9.997, -15.11], [-4.485, -2.296, -15.14], [-8.362, -9.821, -15.08], [-7.129, -2.325, -15.13], [-3.994, -7.651, -15.031], [-1.456, -2.332, -15.042], [-8.539, -4.687, -14.913], [-12.741, -12.773, -14.9], [-6.993, -7.369, -14.875], [-7.237, -12.733, -14.772], [-2.906, -4.765, -14.681], [-11.28, -10.163, -14.739], [-9.062, -11.273, -12.924], [-6.136, -3.638, -13.039], [-4.825, -6.169, -12.935], [-8.847, -6.359, -12.8], [-5.968, -0.749, -12.856], [-6.636, -9.201, -12.771], [-3.338, -1.952, -12.79], [-11.035, -8.105, -12.769], [-4.555, -11.119, -12.732], [-8.505, -1.926, -12.769], [-11.104, -10.936, -10.989], [-6.807, -6.417, -10.95], [-1.873, -2.14, -10.537], [-6.457, -4.078, -10.027], [-6.617, -8.803, -10.055], [-10.944, -8.556, -10.065], [-2.103, -4.56, -9.92], [-6.416, -0.251, -9.911], [-6.404, -12.713, -9.822], [-4.274, -4.314, -8.458], [-8.636, -4.31, -8.41], [-4.432, -8.647, -8.46], [-8.76, -8.656, -8.462], [-4.232, -0.013, -8.364], [-8.623, -0.023, -8.332], [-8.632, -6.507, -6.905], [-8.638, -2.183, -6.837], [-4.352, -6.493, -6.916], [-4.319, -2.184, -6.862], [-8.672, -10.787, -6.886], [-4.302, -10.779, -6.878], [-6.486, -10.809, -5.35], [-6.486, -6.486, -5.35], [-10.809, -10.809, -5.35], [-2.162, -6.486, -5.35], [-2.162, -2.162, -5.35], [-6.486, -2.162, -5.35], [-6.486, -8.647, -3.822], [-6.486, -4.324, -3.822], [-10.809, -8.647, -3.822], [-2.162, -4.324, -3.822], [-2.162, 0.0, -3.822], [-6.486, 0.0, -3.822], [-4.324, -12.971, -2.293], [-4.324, -8.647, -2.293], [-8.647, -12.971, -2.293], [-8.647, -8.647, -2.293], [-8.647, -4.324, -2.293], [-4.324, -4.324, -2.293], [-4.324, -10.809, -0.764], [-4.324, -6.486, -0.764], [-8.647, -10.809, -0.764], [-8.647, -6.486, -0.764], [-8.647, -2.162, -0.764], [-4.324, -2.162, -0.764], [-6.486, -2.162, 0.764], [-10.809, -10.809, 0.764], [-2.162, -2.162, 0.764], [-6.486, -10.809, 0.764], [-6.486, -6.486, 0.764], [-2.162, -6.486, 0.764], [-6.486, 0.0, 2.293], [-10.809, -8.647, 2.293], [-2.162, 0.0, 2.293], [-6.486, -8.647, 2.293], [-6.486, -4.324, 2.293], [-2.162, -4.324, 2.293], [-4.324, -4.324, 3.822], [-8.647, -12.971, 3.822], [-8.647, -4.324, 3.822], [-4.324, -12.971, 3.822], [-4.324, -8.647, 3.822], [-8.647, -8.647, 3.822], [-4.324, -2.162, 5.35], [-8.647, -10.809, 5.35], [-8.647, -2.162, 5.35], [-4.324, -10.809, 5.35], [-4.324, -6.486, 5.35], [-8.647, -6.486, 5.35], [-10.805, -6.57, 6.828], [-2.194, -2.105, 6.946], [-6.489, -6.499, 6.864], [-6.474, -2.167, 6.914], [-10.823, -10.727, 6.896], [-6.475, -10.718, 6.849], [-6.749, -8.647, 8.356], [-10.611, -8.619, 8.409], [-6.138, -4.326, 8.362], [-2.294, -4.433, 8.459], [-6.66, -12.86, 8.503], [-10.77, -12.887, 8.585], [-4.374, -8.433, 9.165], [-8.507, -4.22, 9.071], [-8.726, -12.584, 10.467], [-3.995, -2.052, 11.086], [-11.804, -12.943, 11.081], [-5.839, -13.017, 11.032], [-4.804, -6.56, 11.127], [-3.985, -10.193, 11.33], [-2.491, -5.15, 11.165], [-8.552, -7.43, 11.403], [-8.702, -3.121, 11.54], [-8.979, -11.206, 12.983], [-5.845, -1.032, 13.095], [-6.592, -6.144, 13.167], [-10.642, -8.582, 13.106], [-6.014, -11.199, 13.174], [-2.212, -3.287, 13.263], [-4.951, -8.471, 13.225], [-2.937, -0.735, 13.543], [-0.214, -0.845, 13.268], [-9.408, -5.691, 13.282], [-11.791, -11.476, 13.614], [-7.63, -8.692, 13.715], [-5.013, -3.804, 13.545], [-3.431, -6.139, 13.657], [-7.692, -3.51, 13.982], [-7.594, -11.97, 15.585], [-9.387, -9.746, 15.547], [-3.383, -9.368, 15.519], [-7.751, -6.728, 15.624], [-4.828, -1.964, 15.669], [-1.68, -1.94, 15.647], [-5.097, -7.183, 15.665], [-10.256, -12.417, 15.595], [-10.418, -7.199, 15.641], [-4.934, -12.271, 15.624], [-6.02, -9.774, 15.662], [-7.572, -1.49, 15.646], [-9.38, -4.535, 15.73], [-3.278, -4.272, 15.777], [-6.031, -4.671, 15.915], [-0.392, -0.898, 17.989], [-3.286, -0.896, 17.775], [-1.947, -3.489, 18.168], [-6.164, -0.902, 18.084], [-4.77, -3.481, 18.091], [-3.376, -6.16, 17.827], [-7.692, -3.47, 17.734], [-6.21, -6.08, 18.216], [-4.696, -8.78, 17.983], [-9.093, -6.038, 18.012], [-7.672, -8.754, 17.682], [-6.174, -11.307, 18.101], [-10.511, -8.677, 18.069], [-9.003, -11.262, 17.95], [-11.904, -11.32, 17.699], [-9.056, -2.547, 20.197], [-3.467, -2.404, 20.363], [-1.951, -5.322, 20.291], [-6.295, -2.664, 20.219], [-4.65, -5.121, 20.352], [-3.402, -7.657, 20.323], [-7.758, -5.089, 20.334], [-6.196, -7.943, 20.206], [-4.621, -10.363, 20.248], [-8.911, -7.717, 20.207], [-7.694, -10.246, 20.292], [-6.275, -13.032, 20.255], [-10.523, -10.472, 20.188], [-8.983, -12.874, 20.263], [-12.02, -12.846, 20.29]]}}], "notes_on_the_results": {"notes": ["in cells 1, 2, 3 and 4 the two interfaces together are rich in the semiconductor's anions, as the search could choose among a face's endings and add atoms; a real contact with fewer to draw on could have another barrier", "in 2 of its 4 cells the two crystals have mixed, so the interface isn't abrupt: the barrier there is that of the mixed layer found, and not of the contact's own crystal and face, and the interface energy includes the heat of that reaction, as far as this thin cell and short search let it go", "the search could add or remove atoms at the chemical potentials given, as if from a reservoir, and the interface energy includes what that gained; had the two crystals been their only source, with pure elements left over, the same cells would give 0.46 J/m², or less if those elements reacted in turn", "the calculated gap is 0.2 to 0.4 eV narrower than the measured one"]}, "run_times": ["structure search with the learned potential PET-MAD, 4 runs (94 to 192 atoms): 741 to 1,209 s each on 16 vCPUs (AMD EPYC).", "r²SCAN relaxation in our DFT code, 3 runs (94 to 159 atoms): 414 to 667 s each on 16 vCPUs (AMD EPYC, Intel Xeon).", "r²SCAN single point in our DFT code (159 atoms): 487 s on 60 vCPUs (AMD EPYC).", "r²SCAN single point in our DFT code, 2 runs (94 to 124 atoms): 342 to 426 s each on 16 vCPUs (Intel Xeon).", "r²SCAN relaxation in our DFT code (192 atoms): 598 s on 60 vCPUs (AMD EPYC).", "r²SCAN single point in our DFT code (192 atoms): 176 s on 60 vCPUs (AMD EPYC)."]}